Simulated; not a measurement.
{"formula": "Ba5Hf2N6", "space_group": "P-1", "property": "band gap under pressure", "method": {"name": "r²SCAN, from cells of slightly less and more volume with the shape and atoms relaxed, at 0 K", "program": "dft", "known_error": "In our tests of r²SCAN on nine mostly stiff crystals without moments, the gap's dE/d ln V was on average 1.0 eV from the measured one and its dE/dP 7 meV per GPa, though a soft crystal's error per GPa can be many times that."}, "notes": ["The slopes leave out spin–orbit coupling, which can change them.", "The remaining notes are on the crystal's structure and ground state.", "The gap in r²SCAN is typically 20 to 30% too narrow, by our tests."], "values": {"gap_slope_with_pressure_meV_per_GPa": 62.2, "gap_slope_with_log_volume_eV": -3.85, "least_direct_gap_slope_with_log_volume_eV": -3.89, "hydrostatic_bulk_modulus_GPa": 61.8}, "structure": {"cell": {"a": 6.657, "b": 9.86, "c": 9.924, "alpha": 105.94, "beta": 102.22, "gamma": 108.61}, "sites": [["Ba", "2i", 0.0266, 0.2108, 0.038], ["Ba", "2i", 0.1291, 0.3502, 0.4406], ["Ba", "2i", 0.1838, 0.9345, 0.3965], ["Ba", "2i", 0.1885, 0.4897, 0.8642], ["Ba", "2i", 0.4359, 0.0926, 0.8726], ["Hf", "2i", 0.4268, 0.6485, 0.3087], ["Hf", "2i", 0.4627, 0.7399, 0.7037], ["N", "2i", 0.2306, 0.6653, 0.1352], ["N", "2i", 0.2388, 0.7556, 0.8115], ["N", "2i", 0.2549, 0.061, 0.1914], ["N", "2i", 0.2603, 0.1867, 0.6472], ["N", "2i", 0.2886, 0.6845, 0.4804], ["N", "2i", 0.4487, 0.4345, 0.2653]], "relaxed_in": "r²SCAN", "starting_structure": "a guess, made by putting other elements into another crystal's structure, and relaxing or resizing it with learned potentials"}, "ground_state": {"method": "r²SCAN", "program": "dft", "energy_above_hull_meV_per_atom": 0, "band_gap_eV": 1.91, "band_gap_with_spin_orbit_eV": 1.9, "magnetic_order": "none"}, "notes_on_the_results": {"notes": ["With 2% less and more volume (steps of 0.02 in ln V), and the shape and atoms relaxed, the pressure changes by +1.29 and −1.18 GPa, which is a bulk modulus of 61.8 GPa. Each 1% of volume changes a by 0.32%, b by 0.27% and c by 0.36%, and the angles too.", "The r²SCAN gap changes by +77 meV when squeezed and by −77 meV when stretched, so dE/d ln V is −3.85 eV and dE/dP is 62.2 meV per GPa.", "The least direct gap changes by +79 meV when squeezed and by −77 meV when stretched, so its dE/d ln V is −3.89 eV and its dE/dP is 63.0 meV per GPa."]}, "run_times": {"this_property": ["r²SCAN relaxation in a fixed cell, 11 runs (26 atoms, 80 k-points): from 53 s (3 steps) to 2.0 min (5 steps) on 16 vCPUs (AMD EPYC), summing to 14 min.", "r²SCAN single point with band energies, 3 runs (26 atoms, 24 k-points, bands at 80 k-points): 30 to 39 s each on 16 vCPUs (AMD EPYC), summing to 1.7 min.", "Together these used 4.3 vCPU-hours."]}}